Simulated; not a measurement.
{"formula": "LaCrO3", "space_group": "R-3c", "property": "orbital make-up of the electronic states", "method": {"name": "r²SCAN+U (U = 1 eV on Cr), with Löwdin's projections of the states", "program": "our DFT code", "known_error": "In our tests on eleven compounds of Cr to Ni, VASP's U, which acts on other orbitals than our DFT code's, gave the d states 1 to 9 points more of the valence edge, in one made the lowest empty state another band's, and moved the d states' centre up by up to 0.4 eV and the anion's p down by up to 0.6 in the five where those were compared, while another choice of orbitals often changes a share by 10 to 60% of itself."}, "notes": ["Our DFT code projects the states on free atoms' orbitals, made orthogonal by Löwdin's method, and our own script averages over energy, so counts and shares are approximate.", "A shell's centre is the mean energy of the middle 80% of its filled states, over all its element's atoms, and its marks are the means around their 10% and 90% points. Its count includes its share of the bonds, so a formally empty shell has one too.", "What a shell has below the lowest energy that is counted, as in the 2s bands of N, O and F, is left out, so its count can be short.", "Energies are from the valence-band top, and states are counted down to −12 eV. A shell may have gaps between its marks, so its centre is a mean and needn't be a level. Weight in a distant band can pull a mark far out, and the centre too.", "The U lowers the filled states of the shell that it acts on and raises the empty ones, so these figures depend on its size.", "The shares of the highest filled and the lowest empty state are means over any states that are degenerate with them. Those within 0.3 eV can differ, since a flatter band nearby can outweigh that state.", "The rest of the states lies in shells that aren't named, such as most elements' outer s, or in no orbital, as between the atoms. Most metals' empty p shells aren't projected on, so their neighbours' counts and shares take in part of that weight.", "The d shell of La is wide enough to take in part of the neighbours' states, so its weight in the filled states can be too high.", "The f shell of La is empty in the free atom, so its count is mixed in from other states, and its weight in the filled states depends much on the projection.", "r²SCAN puts the empty f levels of La too low, so their share of the lowest empty states can be too high.", "The remaining notes are on the crystal's structure and ground state.", "In our tests on oxides, the gap in r²SCAN with a U missed measured ones by 0.5 eV on average, and was about as often too wide as too narrow.", "r²SCAN+U can choose the wrong magnetic order, or give one to a crystal that really has none."], "values": {"filled_shells": {"La 5d": {"electrons_per_atom": 1.1, "centre_eV": -3.59, "lower_mark_eV": -5.2, "upper_mark_eV": -1.2}, "La 4f": {"electrons_per_atom": 0.2, "centre_eV": -2.65, "lower_mark_eV": -4.6, "upper_mark_eV": -0.8}, "Cr 3d": {"electrons_per_atom": 4.1, "centre_eV": -2.33, "lower_mark_eV": -4.9, "upper_mark_eV": -0.2}, "O 2p": {"electrons_per_atom": 4.9, "centre_eV": -3.21, "lower_mark_eV": -5.0, "upper_mark_eV": -1.3}}, "shares_within_0.3_eV_of_the_valence_band_top_percent": {"Cr 3d": 58, "O 2p": 35, "La 5d": 3, "La 4f": 1, "the rest": 2}, "shares_within_0.3_eV_of_the_conduction_band_bottom_percent": {"Cr 3d": 79, "O 2p": 6, "La 4f": 3, "La 5d": 2, "the rest": 9}, "shares_of_the_highest_filled_state_percent": {"Cr 3d": 58, "O 2p": 37, "La 5d": 2, "La 4f": 1, "the rest": 2}, "shares_of_the_lowest_empty_state_percent": {"Cr 3d": 82, "O 2p": 4, "La 4f": 3, "La 5d": 2, "the rest": 10}}, "structure": {"cell": {"a": 5.534, "c": 13.298}, "sites": [["La", "6a", 0, 0, 0.25], ["Cr", "6b", 0, 0, 0], ["O", "18e", 0.438, 0, 0.25]], "relaxed_in": "r²SCAN+U (U = 1 eV on Cr)", "starting_structure": "a calculated one from the Materials Project"}, "ground_state": {"method": "r²SCAN+U", "program": "our DFT code", "energy_above_hull_meV_per_atom": 0, "magnetic_order": "antiferromagnetic"}, "run_times": {"this_property": ["Our DFT code, r²SCAN+U single point with density of states (10 atoms, 6×6×6 k-mesh, 12×12×12 k-mesh for the density of states, spin-polarised): 23 s on 16 vCPUs (AMD EPYC)."]}}